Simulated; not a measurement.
{"property": "capture of carriers at a defect's level", "host": "monoclinic HfO₂", "formula": "HfO2", "space_group": "P2_1/c", "defect": "an interstitial Ir", "symbol": "Ir_i", "level": "(0/-1)", "method": "Every value is calculated by DFT, and not measured, in our plane-wave PAW DFT code. Each is under its method's name: the screened hybrid HSE06; DD-r²SCAN, which is r²SCAN with a share of 1/ε∞ = 0.22 of unscreened exact exchange; the middle-range hybrid HISS; or plain r²SCAN, whose gap is too narrow. The cell has 144 sites, on r²SCAN's lattice, with one mean-value k-point and smooth cutoffs centred on 510 eV (HSE06 and HISS) and 570 eV (DD-r²SCAN and r²SCAN). Each charge's start came from a search of many sites, shapes and spins in r²SCAN and HSE06. HSE06 relaxed those starts. To find two states that a downhill path joins, one charge's structure is then given the other charge and relaxed. Each method relaxed both states at those spins, and followed each along the line through the minima, with closed shells kept unpolarised. Lower electronic states were searched for at both minima's structures, and not at the other points. The points take a looser SCF tolerance than the default, which moved a test's energy by under 0.2 meV. Where the carrier leaves its orbital on the defect, the difference of the two curves is extended as a straight line. Levels have Kumagai and Oba's correction (Phys. Rev. B 89, 195205), and count from that method's own band edges. The ions beyond the cell are added, as a second vibration that a point charge displaces, to the relaxation energies, Huang–Rhys factors, light, barriers and cross-sections. Cross-sections follow Alkauskas, Yan and Van de Walle (Phys. Rev. B 90, 075202), on each method's anharmonic curves. All take HSE06's electron–phonon coupling with the bands within 26 meV of the edge, uncorrected for the cell's charge, and a point charge's Sommerfeld factor at HSE06's harmonic mean mass. That analysis is by our own code. There is no spin–orbit coupling, dispersion term, vibrational entropy or narrowing of the gap by vibrations.", "lab_check": {"result": "This kind missed most of the marks that were set before it was compared with measurements. Only its levels passed. The figures are HSE06's, mostly for Si, Ge and GaN, and no gate oxide or silicon nitride was checked.", "levels": "Passed in HSE06 and DD-r²SCAN, and missed in the other two. 55 of 57 were found, and missed by 0.13 eV on average (10% of the gap), and by up to 0.67. DD-r²SCAN's missed by 0.13, HISS's by 0.18 and r²SCAN's by 0.28. Differences within a host missed by 0.14 eV, which is 90% of their mean size, though those over 0.2 eV had the right sign in 93% of pairs. The only three in oxides (Ga₂O₃ and ZnO) were all about 0.4 eV too shallow (34 to 71% of their depth). HSE06's gaps of GaN and AlN are 8% too narrow, and the other hybrids' 5 to 16% too wide. Oxides' gaps may be further off.", "relaxation_energies": "Missed. 20 were too large by 0.17 eV on average (53% of the measured mean), as an offset and not a factor, and the other hybrids' were larger still. In GaN about 0.07 eV of that comes from how the measured ones are defined. Changes within a host were good to 28%, and those over 0.1 eV had the right sign in 96% of pairs. Ten phonon energies were 37% too low, largely as they leave out the ions beyond the cell.", "light": "Missed. All 16 energies were too low, by 0.45 eV on average (17%; DD-r²SCAN's missed by 12% and HISS's by 11%) and by up to 1.3 in ZnO, though changes over 0.2 eV within a host all had the right sign. Ten widths in GaN were within 11% on average, but their order was unreliable.", "cross_sections": "Missed badly. 30 of 44 got a value. The 16 that release under three times their relaxation energy were off by a median factor of 10, and by up to 10⁵. The other 14 were off by a median factor of about 6,000, and by up to 10¹⁰ or more, nearly all too low, as were all 7 at attractive centres.", "barriers": "Missed. The cross-sections' own had a value for only 11, which missed by 0.02 eV on average, or as much as their size. Of the 16 classical barriers on the curves, 8 were under 0.1 eV, and the rest were 0.12 to 2.3 eV. So a high barrier or a small cross-section here doesn't show that the real capture is slow."}, "known_error": "A random sample, of 69 levels of 25 defects, was repeated in HSE06 in a cell about twice as large, at one k-point. In gaps over 2 eV the levels moved by 0.3% of the gap on average, the relaxation energies by 1.5% of their mean and the barriers by 5% of theirs. In narrower gaps those were 1.3%, 7% and 27%, the last mostly in a few cases. Cross-sections typically moved under twofold, but at worst by over 10⁵ (in Ge). By the later, fuller set of those repeats, about one in nine distances between the minima, and one in seven Huang–Rhys factors, moved by 10% or more. Searching 26 crossings in all coordinates changed their barriers by about 20% of their mean, and lowered 5 by over 0.1 eV. In a small cell, VASP's HSE06 repeated 172 sums of the two relaxation energies to 0.3% of their mean in the wider gaps, and to 0.5% in the narrower. In one more it ended in another electronic state, and was 55% higher. A barrier that rests on an extended curve is rough. Searching 47 defects again, with three times the random moves, found a state that was over 0.1 eV lower at 5 of their 154 stable charges (3%), all in oxides.", "definitions": "Q is the mass-weighted distance along the straight line from the higher charge's minimum (x = 0) to the lower's (x = 1). A charge's relaxation energy is its energy at the other's structure above its own minimum. Its phonon energy is from the cell's curvature along Q about that minimum, and its Huang–Rhys factor counts the phonons in its relaxation. A barrier on the curves is the least classical energy at which the two states meet, with the carrier at its band's edge. Tunnelling or a crossing off the line can make a real activation energy far lower, and a repulsive centre's field adds to it. Marcus's is (released − λ)²/4λ, for the mean relaxation energy λ, where the two are within twofold. A capture is inverted if it releases more than the final charge's relaxation energy. Light's energies are vertical ones, between the level and that band's edge. They're given where they lie in the gap and both charges keep the carrier on the defect, and don't show that it glows. A width is at half height, for a Gaussian. It takes one vibration along the line for all those in the cell, and so is narrower than they would give wherever soft and stiff ones both take part. A cross-section is for direct capture by many phonons alone, into one final structure, and is the coefficient over √(3kT/m), with the density-of-states mass. It leaves out capture through excited or hydrogen-like states, other vibrations, Auger capture and light, so a real one can be far larger. The carrier is taken to be in its band, though many oxides trap holes by themselves. A host's atom between the sites, with an empty site beside it, has sometimes just swung aside by about 1 Å, with its bonds whole. A small v is a vacancy.", "notes_with_values_in_HSE06_unless_they_name_another_method": ["In this host HSE06 traps a hole with no defect, about 0.11 eV from its band's edge. So a defect binds one only by as much as its level is deeper than that.", "Some of these results are doubtful; see the notes after them."], "band_gap_eV": {"HSE06": 5.72, "DD-r²SCAN": 6.58, "HISS": 6.58, "r²SCAN": 4.59}, "level_above_valence_band_eV": {"HSE06": 4.0, "DD-r²SCAN": 4.53, "HISS": 4.8, "r²SCAN": 3.13}, "distance_between_the_minima_u½Å": {"HSE06": 3.69, "DD-r²SCAN": 3.76, "HISS": 3.77, "r²SCAN": 3.63}, "longest_move_of_an_atom_Å": {"HSE06": 0.27, "DD-r²SCAN": 0.29, "HISS": 0.29, "r²SCAN": 0.28}, "part_of_each_relaxation_energy_from_ions_beyond_the_cell_eV": 0.28, "states": [{"charge": 0, "net_spin_μB": 1, "structure_in_HSE06": "One Ir lies between the sites, with 5 O at 2.07 to 2.54 Å and 4 Hf at 2.51 to 2.83 Å.", "relaxation_energy_eV": {"HSE06": 1.28, "DD-r²SCAN": 1.38, "HISS": 1.41, "r²SCAN": 1.25}, "phonon_energy_meV": {"HSE06": 25, "DD-r²SCAN": 25, "HISS": 26, "r²SCAN": 25}, "Huang_Rhys_factor": {"HSE06": 44.0, "DD-r²SCAN": 46.0, "HISS": 47.0, "r²SCAN": 43.0}}, {"charge": -1, "net_spin_μB": 0, "structure_in_HSE06": "One Ir lies between the sites, with 4 O at 2.06 to 2.44 Å and 4 Hf at 2.51 to 2.73 Å.", "relaxation_energy_eV": {"HSE06": 1.36, "DD-r²SCAN": 1.43, "HISS": 1.48, "r²SCAN": 1.27}, "phonon_energy_meV": {"HSE06": 27, "DD-r²SCAN": 27, "HISS": 28, "r²SCAN": 27}, "Huang_Rhys_factor": {"HSE06": 43.0, "DD-r²SCAN": 45.0, "HISS": 47.0, "r²SCAN": 40.0}}], "electron_capture": {"reaction": "Ir_i(0) + e⁻ → Ir_i(-1)", "centre": "neutral", "energy_released_eV": {"HSE06": 1.72, "DD-r²SCAN": 2.05, "HISS": 1.78, "r²SCAN": 1.46}, "barrier_rests_on_an_extended_curve_in": "HSE06, DD-r²SCAN, HISS and r²SCAN", "barrier_on_the_curves_eV": {"HSE06": 0.03, "DD-r²SCAN": 0.08, "HISS": 0.02, "r²SCAN": 0.01}, "Marcus's_barrier_eV": {"HSE06": 0.03, "DD-r²SCAN": 0.07, "HISS": 0.02, "r²SCAN": 0.01}, "emitted_light_eV": {"HSE06": 0.35, "DD-r²SCAN": 0.62, "HISS": 0.3, "r²SCAN": 0.18}, "absorbed_light_that_frees_the_carrier_eV": {"HSE06": 3.0, "DD-r²SCAN": 3.42, "HISS": 3.18, "r²SCAN": 2.71}, "doubts_on_the_cross_section": "A value over 2.7e-14 cm² passes what s-wave scattering allows at 300 K, so it only shows that the capture is very fast.", "direct_multiphonon_cross_section_at_300_K_cm²": {"HSE06": 4.9e-14, "DD-r²SCAN": 1.3e-14, "HISS": 6.4e-14, "r²SCAN": 8.2e-14}, "its_range_among_the_hybrids_in_decades": 0.7, "in_HSE06": {"coupling_eV_per_u½Å": 0.053, "coupling_taken_at": "Ir_i(-1)", "Sommerfeld_factor_at_300_K": 1.0, "coefficient_at_300_K_cm³_per_s": 4.6e-07, "cross_section_cm²": {"150 K": 5.6e-14, "450 K": 4.4e-14}, "its_activation_energy_near_300_K_eV": -0.01}}, "hole_capture": {"reaction": "Ir_i(-1) + h⁺ → Ir_i(0)", "centre": "attractive", "energy_released_eV": {"HSE06": 4.0, "DD-r²SCAN": 4.53, "HISS": 4.8, "r²SCAN": 3.13}, "barrier_rests_on_an_extended_curve_in": "HSE06, DD-r²SCAN, HISS and r²SCAN", "barrier_on_the_curves_eV": {"DD-r²SCAN": "over 2.5", "HISS": "over 2.5"}, "Marcus's_barrier_eV": {"HSE06": 1.36, "DD-r²SCAN": 1.75, "HISS": 1.95, "r²SCAN": 0.69}, "emitted_light_eV": {"HSE06": 2.72, "DD-r²SCAN": 3.16, "HISS": 3.39, "r²SCAN": 1.88}, "its_width_at_0_K_eV": {"HSE06": 0.49, "DD-r²SCAN": 0.51, "HISS": 0.51, "r²SCAN": 0.49}, "absorbed_light_that_frees_the_carrier_eV": {"HSE06": 5.37, "DD-r²SCAN": 5.96, "HISS": 6.28, "r²SCAN": 4.4}, "doubts_on_the_cross_section": "In HSE06 the capture releases over three times its relaxation energy, where one vibration gives far too little, and other routes usually take over. An attractive centre often captures much faster through its hydrogen-like states.", "direct_multiphonon_cross_section_at_300_K_cm²": {"HSE06": "under 1e-24", "DD-r²SCAN": "under 1e-24", "HISS": "under 1e-24", "r²SCAN": 1.1e-23}, "in_HSE06": {"coupling_eV_per_u½Å": 0.0045, "coupling_taken_at": "Ir_i(0)", "Sommerfeld_factor_at_300_K": 15.0}}, "agreement_between_methods": {"the_level_lies": {"in the gap's upper half": "HSE06, DD-r²SCAN, HISS and r²SCAN"}, "the_lower_barrier_on_the_curves_is": {"the electron's": "HSE06, DD-r²SCAN, HISS and r²SCAN"}, "the_electron's_capture_is": {"inverted": "HSE06, DD-r²SCAN, HISS and r²SCAN"}, "the_hole's_capture_is": {"inverted": "HSE06, DD-r²SCAN, HISS and r²SCAN"}, "range_of_λ_among_the_hybrids_as_percent_of_its_mean": 9}, "atoms_in_HSE06": {"orbital_that_takes_the_carrier": "By Löwdin's projections at x = 0.5 and one k-point, which can make like atoms differ, it has 46% on Ir1 (mostly d), 13% on O3 (mostly p), 11% on Hf2 (mostly d) and 9% on O4 (mostly p), and 1% on the half of the atoms that is furthest from the defect.", "bonds_and_near_distances_that_change_most_Å_from_0_to_-1": ["O4–Ir1 2.474 → 2.839", "Hf5–O3 3.186 → 2.959", "Hf4–Ir1 2.834 → 2.647", "O3–Ir1 2.161 → 2.340", "O5–Ir1 2.538 → 2.439", "Hf2–O6 2.145 → 2.217"], "columns": "atom | place at x = 0, in Å from the defect's middle | move to x = 1, in Å | moments at x = 0 and 1, in μB | Bader charges likewise", "nearest_atoms": ["Ir1 | 0.00 0.00 0.00 | 0.09 0.10 0.06 | 0.56 0.00 | 0.03 -0.34", "O1 | -0.04 0.64 -1.96 | 0.00 0.01 0.04 | 0.00 0.00 | -1.29 -1.29", "O2 | -0.14 -1.20 1.69 | 0.02 0.03 -0.01 | 0.01 0.00 | -1.30 -1.30", "O3 | -0.94 1.70 0.95 | -0.19 0.14 0.11 | 0.12 0.00 | -1.26 -1.30", "O4 | 0.43 -2.20 -1.05 | 0.10 -0.21 -0.14 | 0.13 0.00 | -1.33 -1.36", "Hf1 | -2.02 -0.17 1.48 | 0.03 0.04 -0.03 | -0.01 0.00 | 2.63 2.60", "O5 | 2.35 0.91 -0.30 | 0.03 -0.03 0.00 | 0.01 0.00 | -1.38 -1.37", "Hf2 | 1.71 -0.59 -1.79 | -0.06 -0.06 0.04 | 0.07 0.00 | 2.64 2.60", "Hf3 | -1.43 2.06 -1.14 | -0.01 -0.01 0.05 | -0.01 0.00 | 2.71 2.67", "Hf4 | 1.05 2.45 0.96 | -0.08 -0.02 0.01 | 0.01 0.00 | 2.70 2.64", "O6 | 2.67 0.96 -2.91 | -0.01 -0.01 0.01 | 0.00 0.00 | -1.40 -1.40", "Hf5 | -4.03 2.46 0.97 | 0.02 0.01 0.00 | 0.00 0.00 | 2.77 2.77"]}, "curves_in_HSE06": {"columns": "x | Q in u½Å | the cell's energy in eV above its own minimum, of Ir_i(0) | of Ir_i(-1). Brackets mark a point that the curve leaves out, as one charge's electrons are changing their state there or before it, and a dash one that wasn't obtained.", "points": ["-1.93 | -7.12 | 2.802 | –", "-0.83 | -3.04 | 0.466 | (2.264)", "-0.37 | -1.36 | 0.126 | (1.748)", "0.00 | 0.00 | 0.000 | 1.081", "0.25 | 0.92 | 0.064 | 0.641", "0.50 | 1.84 | 0.256 | 0.294", "0.75 | 2.76 | 0.571 | 0.075", "1.00 | 3.69 | 0.997 | 0.000", "1.34 | 4.95 | 1.723 | 0.143", "1.70 | 6.28 | (2.606) | 0.600", "2.07 | 7.64 | – | 1.399", "2.47 | 9.09 | – | 2.599"]}, "host_crystal": {"primitive_cell_Å": ["5.1136 0.0000 -0.0068", "0.0000 5.1816 0.0000", "-0.8647 0.0000 5.2237"], "supercell_matrix": [[-1, 2, -1], [1, 2, 1], [2, -1, -1]], "nearest_image_Å": 12.4, "means_over_directions_in_r²SCAN": {"optical_permittivity": 4.55, "static_permittivity": 17.6, "mean_longitudinal_optical_phonon_meV": 83}, "masses_of_one_band_and_valley_in_HSE06": {"electron": {"density_of_states": 1.6, "harmonic_mean": 1.3}, "hole": {"density_of_states": 3.1, "harmonic_mean": 2.7}}}, "notes_on_the_results": {"notes_with_values_in_HSE06_unless_they_name_another_method": ["Ir_i(0) is never the lowest charge (a negative U), by at least 0.77 eV: +1 and -1 are equal at 4.27 eV from the valence band's edge.", "This Ir_i(-1) lies 0.50 eV above the lowest that was found at that charge, and so is metastable. The level between the two charges' lowest states is at 3.50 eV from the valence band's edge."]}, "run_times": ["HSE06 relaxation and search for lower electronic states in our DFT code, 4 runs (145 atoms): 31 to 48 s each on one H200.", "HSE06 in our DFT code: both charges' relaxations, the points of both curves, and the searches for lower electronic states (145 atoms): 244 s on one H200.", "HSE06 relaxation of the perfect supercell, and band edges in the primitive cell, in our DFT code (144 atoms): 19 s on one H200.", "HSE06 electron–phonon couplings with the band edges in our DFT code (145 atoms): 173 s on one H200.", "DD-r²SCAN in our DFT code: both charges' relaxations, the points of both curves, and the searches for lower electronic states (145 atoms): 343 s on one H200.", "DD-r²SCAN relaxation of the perfect supercell, and band edges in the primitive cell, in our DFT code (144 atoms): 26 s on one H200.", "HISS in our DFT code: both charges' relaxations, the points of both curves, and the searches for lower electronic states (145 atoms): 367 s on one H200.", "HISS relaxation of the perfect supercell, and band edges in the primitive cell, in our DFT code (144 atoms): 49 s on one H200.", "r²SCAN in our DFT code: both charges' relaxations, the points of both curves, and the searches for lower electronic states (145 atoms): 966 s on 32 vCPUs (AMD EPYC).", "r²SCAN relaxation of the perfect supercell, and band edges in the primitive cell, in our DFT code (144 atoms): 21 s on 32 vCPUs (AMD EPYC)."]}